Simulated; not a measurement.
{"formula": "Li2PtGa2", "space_group": "R-3m", "property": "plasma frequency and Fermi velocity", "method": {"name": "r²SCAN", "program": "The DFT code and BoltzTraP2 26.3.1", "known_error": "In our tests on 28 metals, its plasma frequencies missed the measured ones by 13% in the median and were mostly too high, most of all in the magnets Fe and FeSn, at 1.7 and 2.6 times the measured."}, "notes": ["BoltzTraP2 interpolated the bands from 299 irreducible k-points. The sums over the Fermi surface are at 300 K, without spin–orbit coupling. The plasma frequency is Drude's, unscreened. All electrons are taken to have one mean free path λ, which isn't calculated. Correlations that make electrons heavier are left out."], "structure": {"cell": {"a": 4.246, "c": 13.512}, "sites": [["Li", "6c", 0, 0, 0.1989], ["Pt", "3a", 0, 0, 0], ["Ga", "6c", 0, 0, 0.3972]], "relaxed_in": "r²SCAN", "starting_structure": "a calculated one from the Alexandria database"}, "values": {"plasma_frequency_eV": 7.13, "rms_fermi_velocity_1e5_m_per_s": 10.6, "resistivity_times_mean_free_path_1e-16_ohm_m2": 10.5, "lowest_plasma_frequency_eV": 5.6, "highest_plasma_frequency_eV": 7.78, "resistivity_times_mean_free_path_along_best_axis_1e-16_ohm_m2": 8.9, "resistivity_times_mean_free_path_along_worst_axis_1e-16_ohm_m2": 16.8}, "ground_state": {"method": "r²SCAN", "program": "dft", "energy_above_hull_meV_per_atom": 0, "magnetic_order": "none"}, "notes_on_the_results": {"notes": ["The plasma frequency is 7.78 eV in the ab plane and 5.60 along c, with a root mean square of 7.13. On their own k-mesh, these sums have 0.24 states per eV and atom at the Fermi level.", "The resistivity times λ is 8.90 × 10⁻¹⁶ Ω m² in the ab plane and 16.8 along c, with a harmonic mean of 10.5."]}, "run_times": {"this_property": ["r²SCAN single point with band energies, 3 runs (5 atoms, 675 k-points): from 11 s (bands at 299 k-points) to 27 s (bands at 320 k-points) on 4 vCPUs (Intel Xeon), summing to 54 s.", "BoltzTraP2, band interpolation and Boltzmann transport, 2 runs (5 atoms, 3 bands): 10 s (146 irreducible k-points) and 10 s (299 irreducible k-points) on 4 vCPUs (AMD EPYC).", "Together these used 4.9 vCPU-minutes."]}}